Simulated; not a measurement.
{"formula": "Rb3Sb", "space_group": "P6_3/mmc", "property": "point defect", "of": {"defect": "Rb vacancy", "site": ["Rb", "4f", "1/3", "2/3", 0.5837]}, "method": {"name": "HSE06 supercell at one k-point, with the atoms held where r²SCAN+rVV10 left them after a search in PBEsol, and corrected for its size", "program": "VASP 6.6.1, with our DFT code for the band gap and the permittivities, and pydefect 0.10.1 for the correction", "known_error": "This sort of defect wasn't checked systematically, but donors' levels deeper than 0.1 eV were 0.3 eV from measured ones on average, and anion vacancies' 0.5 eV; it binds localised holes less deeply than our study in r²SCAN, by up to 2 eV in the widest gaps."}, "caution": "Some of these results are doubtful; see the notes after them.", "values": {"host_band_gap_eV": 0.65, "stable_charges": [0, -1], "further_charges_may_be_stable": true, "transition_levels": [{"charges": "0/-1", "above_valence_band_eV": null, "below_conduction_band_eV": null}]}, "structure": {"cell": {"a": 6.306, "c": 11.124}, "sites": [["Rb", "2b", 0, 0, 0.25], ["Rb", "4f", "1/3", "2/3", 0.5837], ["Sb", "2c", "1/3", "2/3", 0.25]], "relaxed_in": "r²SCAN+rVV10", "starting_structure": "a calculated one from the Materials Project"}, "ground_state": {"method": "r²SCAN+rVV10", "program": "our DFT code", "energy_above_hull_meV_per_atom": 0, "magnetic_order": "none"}, "notes_on_the_results": {"notes": ["Charges from +1 to −1 were calculated, in a supercell of 48 atoms whose images lie 10.9 Å apart. There, at one mean-value k-point, away from Γ, VASP relaxed six defect structures with PBEsol, and then, with r²SCAN+rVV10, the best at each charge that the defect held. A relaxation stops, often at its first step in the second functional, once it is predicted to gain under 4 meV more in the first or 8 meV in the second, and that gain is counted. One that runs out of steps may have up to 50 meV left. The size correction (after Kumagai and Oba) uses a static permittivity of 9.8 to 15.9 by axis. Of two sites it is on the one that is lowest at a charge of −1, by 0.25 eV in PBEsol. Its other charges were started only there, and on another site its levels may differ.", "VASP then ran HSE06 on three of the defect's structures and on the perfect cell, with the atoms held. Those are the states that were stable in r²SCAN or might become so, and the hybrid hasn't tested any other charge. The valence-band top is the perfect cell's highest level, moved by r²SCAN's step from its k-point to the true top, and the gap of 0.6 eV is HSE06's by our DFT code. These values leave out spin–orbit coupling, which narrows the ground state's gap by 0.03 eV.", "As the Fermi level rises through the gap, the defect's charge goes from 0 to −1. (0/−1) isn't settled: at a charge of 0, the study in r²SCAN, with self-interaction taken out, traps its hole, and the hybrid binds it less than that study does, and by under 0.6 eV if at all, on a structure from that study. It isn't known whether the defect can turn positive.", "Counting from the valence-band top, the study from r²SCAN+rVV10's energies, in the same gap, has (0/−1) at 0.43 eV. That study's energy at a charge of 0 isn't plain r²SCAN's, whose self-interaction tends to spread a carrier. The trapped hole's energy is taken from its orbital, as calculated in the same structure without that carrier.", "At a charge of −1, its 7 nearest Rb (at first 3.70 to 4.09 Å away) move about 0.35 Å inwards, and its 4 nearest Sb (at first 3.71 to 4.08 Å away) move about 0.2 Å outwards.", "With self-interaction taken out, the study in r²SCAN traps a hole 0.43 eV from the valence-band top, at a charge of 0. Methods can differ by half an eV or more on such a carrier, even on one structure.", "These further numbers aren't settled. A state at a charge of 0 isn't counted, since a carrier is bound less than in r²SCAN with its self-interaction taken out. If it is counted, then by HSE06's own states, at 0 and −1, (0/−1) lies 0.17 eV above the valence-band top.", "No starting structure put a second hole into the first one's distortion, so a state with two may lie lower than any here, which would deepen its level or add one.", "Another form of this crystal is 3 meV per atom lower, so this one may be unstable to a distortion that this supercell can't hold.", "The remaining notes are on the crystal's structure and ground state.", "In r²SCAN+rVV10, a gap as narrow as this crystal's is often half the real one, or less."]}, "run_times": {"this_property": ["Our DFT code, r²SCAN single point, 2 runs (8 atoms): 7 s (32 k-points) and 16 s (144 k-points) on 4 vCPUs (AMD EPYC).", "Our DFT code, r²SCAN single point with band energies, 2 runs (8 atoms, 75 k-points): 15 s (bands at 39 k-points) and 23 s (bands at 56 k-points) on 4 vCPUs (AMD EPYC).", "Our DFT code, HSE06 single point with band energies (8 atoms, 75 k-points, bands at 3 k-points): 1.8 min on 16 vCPUs (AMD EPYC).", "Our DFT code, r²SCAN single point with band energies (8 atoms, 75 k-points, bands at 4 k-points): 8 s on 4 vCPUs (AMD EPYC).", "Our DFT code, r²SCAN DFPT Γ-point phonons, permittivity and Born charges with their ground state (8 atoms, 144 k-points, further k-points of its own for the field's response): 70 s on 16 vCPUs (AMD EPYC).", "Our DFT code, r²SCAN DFPT Γ-point phonons with their ground state (8 atoms, 600 k-points): 84 s on 16 vCPUs (AMD EPYC).", "pydefect, finite-size charge corrections, 15 runs: 2 to 5 s each on 4 vCPUs, summing to 36 s.", "Its runs, timed or not, include those on the perfect crystal, and the semilocal search for the defect's structures."]}}